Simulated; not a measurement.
{"material": "amorphous SiO₂/largely crystalline HfO₂ with an oxide layer of 50% Al and 50% Po", "family": "dipole layers between amorphous silica and largely crystalline hafnia", "design": {"dopant": "Al", "codopant": "Po", "share": 50}, "added_cations_1e14_per_cm2": {"Al": 3.63, "Po": 3.63}, "method": "Learned potentials made this structure. NEP89 quenched the two films, and PET-MAD relaxed them, and then, with every mass set to 25 u, melted the middle of the stack at 5000 K, held it at 3200 K for 4.5 ps, cooled it to 1400 K in 9 ps and then to 100 K, and relaxed it. r²SCAN at 500 eV (PAW, Γ point, dipole correction) then relaxed it for up to 12 steps, towards 0.12 eV/Å. Atoms tagged 0 stayed where the potentials put them, and those tagged 2 moved as one body. The undoped stacks' and crystalline oxides' values were calculated beforehand in the DFT code, with the same PAW files. A threshold shift is the vacuum step of a blank, which is the same stack with a layer of HfO₂, less this stack's.", "check_against_measurements": "This method missed its check: for six elements, differences between mean shifts were 0.32 V off, where 0.25 was allowed and predicting no change gives 0.44. That supports a large change's direction, and not its size. The other quantities are unchecked. Measured with Al alone, in other stacks: +40 mV for each 10¹⁴/cm² (Suarez-Segovia et al., IEEE Electron Device Letters), and +0.12 V for 0.56 nm of its oxide (Zheng et al., IEEE Transactions on Electron Devices, 2022). No measured shift was compared for Po.", "limits": "There is no silicon channel, gate metal or fixed charge, and the layer was put at the interface by hand. The potentials have no explicit long-range electrostatics. PET-MAD's energies favour large dipoles more than r²SCAN's do, so it probably exaggerates differences between layers. The slab's free faces can set its gap. The melt's height is fixed by an assumed volume for each oxide, which the added thickness mostly repeats.", "note": "This is one small glass. Its step scatters from glass to glass by 0.6 to 1.2 V, depending on the layer, so only the mean of many is a prediction. A state's shares are as the DFT code divides it among the atoms, and another division would give other shares.", "zero_of_the_shifts": "The blank only adds HfO₂ to HfO₂, which should shift nothing, yet its vacuum step lies 0.26 ± 0.05 V from that of the stack with no layer, for an unknown cause. So the zero of these shifts is unsure by about that much, and those from the blank were mostly more negative than the measured ones.", "threshold_shift_of_all_cells_V": {"mean": -0.625, "standard_error": 0.078, "cells": 123, "mean_from_the_stack_with_no_layer": -0.358}, "r2SCAN": {"vacuum_step_hafnia_less_silica_eV": -1.109, "slab_gap_eV": 3.114, "highest_filled_state_shares": {"O": 0.96, "Si": 0.0, "Hf": 0.01, "Po": 0.01, "Al": 0.01}, "lowest_empty_state_shares": {"O": 0.48, "Si": 0.01, "Hf": 0.01, "Po": 0.48, "Al": 0.02}, "threshold_shift_V": -0.484, "largest_force_left_eV_per_angstrom": 0.246, "dopants": {"Al": {"effective_coordination_number": 4.42, "oxygen_bond_angstrom": 1.802, "share_of_its_oxygens_on_Si": 0.2, "share_of_its_oxygens_on_Hf": 0.47}, "Po": {"effective_coordination_number": 3.69, "oxygen_bond_angstrom": 2.097, "share_of_its_oxygens_on_Si": 0.2, "share_of_its_oxygens_on_Hf": 0.47}}, "Si_O_Si_bridges": 45, "oxygens_on_one_Si": 6, "O_O_bonds": 0}, "structure_from_the_learned_potentials": {"cell_angstrom": [10.5, 10.5, 29.0], "elements": "O O O Si O O Si O O Si Si Si O O Si Si O Si O Si O Si Si Si O O Si O Si O O O Si Si O O Si O O Si O O Si O O O O O O O O O O Si O Si Si O O Si O O O O O O O O Si O O O O O O O Hf Hf Hf Hf Hf Hf O Hf O Hf O O O O Hf O Hf O O O Hf O O Hf O O O O O O Hf Hf O O O O Hf Hf O O O O O O O O O O Hf O O O O O Hf Hf Hf Hf O Hf O Hf O O O O O Hf O O O O O Po O O Al O Po O O Al Po Al O O O Al Po O", "tags": "1001000010000011101111011111001000101000010000101111001100011000011101012112222121111112122211222211221111112121212121112122212122112222121212211111111111111111111111", "positions_angstrom": [[2.719, 1.848, 12.171], [1.394, 6.51, 7.482], [8.62, 4.161, 5.225], [9.93, 7.354, 11.041], [8.257, 10.079, 8.765], [5.277, 7.773, 5.697], [3.845, 8.242, 6.265], [9.301, 0.424, 6.663], [4.956, 8.524, 10.044], [4.896, 7.31, 8.976], [1.675, 0.043, 8.851], [8.517, 4.153, 8.353], [9.757, 8.275, 7.396], [2.667, 0.768, 7.814], [8.206, 9.8, 10.346], [6.672, 2.607, 11.516], [5.185, 2.793, 12.112], [6.628, 7.547, 6.551], [4.32, 6.112, 9.942], [2.646, 0.223, 11.882], [3.927, 2.222, 9.878], [6.176, 6.708, 12.737], [4.367, 3.67, 6.268], [5.386, 9.255, 11.397], [9.218, 0.349, 11.092], [0.321, 0.098, 15.752], [8.063, 5.276, 11.181], [0.258, 8.091, 12.151], [2.022, 5.938, 6.1], [6.277, 7.185, 8.118], [8.65, 8.285, 10.636], [3.202, 4.806, 6.133], [3.911, 0.792, 6.803], [8.727, 9.536, 7.314], [6.448, 2.466, 9.853], [3.847, 7.892, 7.869], [8.901, 0.869, 12.607], [3.892, 2.138, 5.845], [4.679, 3.568, 7.857], [0.535, 7.675, 8.203], [0.061, 2.708, 6.394], [7.613, 3.893, 11.867], [7.195, 4.681, 5.896], [7.486, 8.92, 6.483], [1.434, 8.998, 8.447], [0.747, 5.16, 5.383], [9.141, 10.051, 13.558], [3.81, 9.864, 6.022], [0.169, 7.041, 9.642], [6.717, 10.06, 10.943], [5.75, 8.27, 12.638], [4.178, 10.182, 11.96], [7.202, 4.192, 7.433], [10.064, 4.243, 6.045], [9.434, 5.934, 11.709], [3.719, 5.822, 11.482], [5.148, 2.332, 8.786], [7.341, 6.294, 5.834], [0.371, 0.977, 8.65], [3.741, 2.831, 11.369], [2.091, 0.004, 10.397], [2.702, 7.331, 5.51], [9.688, 4.899, 7.496], [8.979, 2.593, 8.47], [5.714, 4.137, 5.418], [10.114, 1.892, 19.612], [6.908, 6.373, 11.332], [8.255, 4.992, 9.638], [9.943, 1.676, 7.518], [7.132, 6.447, 14.0], [5.21, 1.019, 7.799], [1.628, 10.244, 13.048], [10.013, 0.875, 23.775], [8.52, 9.54, 17.691], [1.551, 1.61, 18.044], [1.263, 3.268, 21.759], [3.016, 4.685, 22.24], [1.263, 2.023, 23.347], [8.269, 7.267, 23.35], [10.084, 5.634, 18.503], [6.515, 4.686, 22.24], [8.433, 3.016, 19.631], [9.684, 7.256, 19.551], [8.25, 8.731, 19.634], [10.155, 4.415, 20.145], [3.166, 0.439, 18.385], [7.496, 6.437, 16.686], [8.275, 8.517, 21.767], [10.046, 9.691, 20.111], [1.265, 5.796, 21.96], [10.016, 9.931, 22.253], [1.267, 8.517, 21.767], [1.378, 2.944, 19.67], [4.682, 4.364, 18.139], [10.019, 8.564, 23.729], [3.015, 8.566, 23.723], [8.264, 2.02, 23.345], [3.013, 3.318, 23.715], [4.613, 9.431, 18.038], [6.376, 5.567, 18.304], [10.014, 3.316, 23.72], [4.764, 0.547, 21.956], [10.019, 5.376, 16.397], [1.255, 4.042, 14.466], [6.49, 9.65, 20.161], [6.626, 2.146, 19.301], [4.883, 8.241, 19.612], [3.024, 5.746, 18.391], [4.766, 5.8, 21.952], [1.271, 9.515, 17.9], [6.512, 3.317, 23.711], [2.963, 4.459, 20.066], [3.013, 9.934, 22.249], [6.581, 1.963, 17.177], [3.02, 6.123, 23.768], [6.964, 0.575, 15.816], [8.267, 0.544, 21.961], [3.116, 10.4, 16.236], [6.36, 4.537, 20.135], [3.135, 1.885, 19.936], [3.014, 0.877, 23.771], [0.747, 8.235, 14.86], [1.262, 0.545, 21.962], [4.762, 3.273, 21.756], [6.514, 9.934, 22.248], [5.836, 8.616, 15.655], [6.516, 6.123, 23.767], [2.938, 9.719, 20.058], [8.27, 3.268, 21.759], [8.267, 5.796, 21.956], [10.254, 0.873, 17.605], [4.787, 3.053, 19.636], [4.763, 2.023, 23.341], [4.768, 7.27, 23.346], [10.015, 6.121, 23.772], [10.016, 4.683, 22.244], [6.777, 7.243, 19.404], [1.266, 7.268, 23.351], [4.679, 1.707, 17.86], [6.517, 8.565, 23.72], [3.066, 7.22, 19.858], [4.766, 8.522, 21.764], [6.512, 0.877, 23.769], [1.227, 8.357, 19.609], [6.694, 3.803, 16.367], [2.672, 6.829, 12.155], [3.029, 8.003, 15.752], [7.41, 1.509, 12.478], [4.883, 5.734, 12.668], [1.024, 1.976, 14.424], [1.254, 6.824, 18.248], [1.221, 4.251, 18.085], [1.629, 9.355, 16.101], [8.524, 1.918, 17.719], [8.078, 5.058, 15.371], [9.892, 2.05, 13.169], [8.291, 4.615, 18.42], [4.327, 9.07, 16.337], [7.731, 9.205, 15.75], [0.234, 9.205, 13.423], [2.422, 5.427, 16.257], [0.115, 2.607, 16.185], [4.733, 6.824, 18.028], [0.957, 4.281, 16.254], [2.164, 6.581, 14.461], [3.126, 4.309, 11.368]]}, "structure_after_r2SCAN": {"cell_angstrom": [10.5, 10.5, 29.0], "elements": "O O O Si O O Si O O Si Si Si O O Si Si O Si O Si O Si Si Si O O Si O Si O O O Si Si O O Si O O Si O O Si O O O O O O O O O O Si O Si Si O O Si O O O O O O O O Si O O O O O O O Hf Hf Hf Hf Hf Hf O Hf O Hf O O O O Hf O Hf O O O Hf O O Hf O O O O O O Hf Hf O O O O Hf Hf O O O O O O O O O O Hf O O O O O Hf Hf Hf Hf O Hf O Hf O O O O O Hf O O O O O Po O O Al O Po O O Al Po Al O O O Al Po O", "tags": "1001000010000011101111011111001000101000010000101111001100011000011101012112222121111112122211222211221111112121212121112122212122112222121212211111111111111111111111", "positions_angstrom": [[2.686, 1.935, 12.107], [1.394, 6.51, 7.482], [8.62, 4.161, 5.225], [9.947, 7.429, 11.069], [8.257, 10.079, 8.765], [5.277, 7.773, 5.697], [3.845, 8.242, 6.265], [9.301, 0.424, 6.663], [4.939, 8.557, 10.012], [4.896, 7.31, 8.976], [1.675, 0.043, 8.851], [8.517, 4.153, 8.353], [9.757, 8.275, 7.396], [2.667, 0.768, 7.814], [8.2, 9.913, 10.35], [6.61, 2.749, 11.49], [5.124, 2.914, 12.075], [6.628, 7.547, 6.551], [4.325, 6.108, 9.902], [2.65, 0.317, 11.852], [3.914, 2.236, 9.858], [6.185, 6.776, 12.602], [4.367, 3.67, 6.268], [5.362, 9.318, 11.348], [9.171, 0.56, 10.991], [0.33, 0.602, 15.646], [8.042, 5.388, 11.132], [0.31, 8.117, 12.206], [2.022, 5.938, 6.1], [6.277, 7.185, 8.118], [8.722, 8.446, 10.746], [3.202, 4.806, 6.133], [3.911, 0.792, 6.803], [8.727, 9.536, 7.314], [6.436, 2.541, 9.836], [3.847, 7.892, 7.869], [8.878, 1.121, 12.493], [3.892, 2.138, 5.845], [4.679, 3.568, 7.857], [0.535, 7.675, 8.203], [0.061, 2.708, 6.394], [7.521, 4.049, 11.852], [7.195, 4.681, 5.896], [7.486, 8.92, 6.483], [1.434, 8.998, 8.447], [0.747, 5.16, 5.383], [9.132, 10.282, 13.41], [3.81, 9.864, 6.022], [0.16, 7.087, 9.666], [6.7, 10.127, 10.924], [5.705, 8.318, 12.573], [4.18, 10.276, 11.915], [7.202, 4.192, 7.433], [10.064, 4.243, 6.045], [9.398, 6.03, 11.725], [3.738, 5.856, 11.437], [5.148, 2.332, 8.786], [7.341, 6.294, 5.834], [0.371, 0.977, 8.65], [3.696, 2.914, 11.311], [2.074, 0.011, 10.394], [2.702, 7.331, 5.51], [9.688, 4.899, 7.496], [8.979, 2.593, 8.47], [5.714, 4.137, 5.418], [10.234, 2.366, 19.382], [6.899, 6.512, 11.159], [8.322, 5.015, 9.629], [9.943, 1.676, 7.518], [7.229, 6.501, 13.778], [5.21, 1.019, 7.799], [1.625, 10.361, 13.008], [10.179, 1.366, 23.35], [8.623, 9.806, 17.341], [1.561, 1.977, 17.723], [1.429, 3.76, 21.334], [3.182, 5.177, 21.816], [1.429, 2.514, 22.922], [8.435, 7.759, 22.926], [10.265, 6.101, 18.082], [6.681, 5.178, 21.815], [8.542, 3.481, 19.227], [9.907, 7.706, 19.198], [8.352, 9.081, 19.249], [10.297, 4.895, 19.716], [3.271, 0.894, 17.966], [7.675, 6.821, 16.327], [8.441, 9.008, 21.343], [10.179, 10.238, 19.529], [1.431, 6.287, 21.535], [10.182, 10.423, 21.828], [1.433, 9.009, 21.342], [1.505, 3.393, 19.267], [4.86, 4.794, 17.719], [10.185, 9.055, 23.305], [3.181, 9.057, 23.298], [8.43, 2.512, 22.92], [3.179, 3.809, 23.291], [4.674, 9.852, 17.577], [6.53, 5.999, 17.899], [10.18, 3.808, 23.296], [4.93, 1.039, 21.532], [10.3, 5.961, 15.965], [1.513, 4.392, 14.134], [6.641, 10.099, 19.718], [6.735, 2.578, 18.951], [5.011, 8.727, 19.186], [3.216, 6.167, 17.978], [4.932, 6.291, 21.527], [1.481, 9.879, 17.565], [6.678, 3.808, 23.286], [3.13, 4.911, 19.65], [3.179, 10.425, 21.825], [6.744, 2.257, 16.825], [3.186, 6.614, 23.344], [7.131, 0.857, 15.484], [8.433, 1.035, 21.536], [3.157, 10.871, 15.818], [6.606, 4.976, 19.696], [3.264, 2.34, 19.512], [3.18, 1.369, 23.347], [0.6, 8.62, 14.827], [1.428, 1.037, 21.537], [4.928, 3.765, 21.332], [6.68, 10.426, 21.824], [5.896, 8.982, 15.283], [6.682, 6.615, 23.343], [3.139, 10.166, 19.654], [8.436, 3.759, 21.334], [8.433, 6.288, 21.532], [10.291, 0.981, 17.725], [4.92, 3.482, 19.221], [4.929, 2.514, 22.916], [4.934, 7.761, 22.922], [10.181, 6.613, 23.348], [10.182, 5.174, 21.82], [6.925, 7.658, 19.019], [1.432, 7.76, 22.927], [4.813, 2.123, 17.46], [6.683, 9.057, 23.296], [3.24, 7.652, 19.468], [4.932, 9.013, 21.34], [6.678, 1.368, 23.345], [1.446, 8.725, 19.222], [6.883, 4.066, 15.986], [2.768, 6.95, 12.095], [3.046, 8.49, 15.25], [7.35, 1.648, 12.424], [4.938, 5.751, 12.559], [0.959, 2.323, 14.31], [1.45, 7.231, 17.855], [1.39, 4.682, 17.683], [1.646, 9.819, 15.756], [8.637, 2.139, 17.506], [8.311, 5.318, 15.15], [9.846, 2.309, 13.016], [8.501, 4.998, 17.888], [4.364, 9.52, 15.863], [7.808, 9.472, 15.426], [0.183, 9.409, 13.315], [2.657, 5.843, 15.877], [0.038, 3.246, 15.819], [4.904, 7.263, 17.65], [1.128, 4.719, 15.874], [2.061, 6.959, 14.213], [3.069, 4.384, 11.298]]}, "run_times": ["melt and quench of 2 cells with the learned potential PET-MAD, 64 runs (166 atoms): 2,505 to 5,119 s each on 4 vCPUs (AMD EPYC, Intel Xeon).", "r²SCAN relaxation, 127 runs (166 atoms): 404 to 3,787 s each on 16 vCPUs (AMD EPYC, Intel Xeon).", "HSE06 single point, 4 runs (166 atoms): 652 to 1,815 s each on 16 vCPUs (AMD EPYC, Intel Xeon)."]}